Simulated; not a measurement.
{"formula": "CaSn5", "space_group": "P6/mmm", "property": "plasma frequency and Fermi velocity", "method": {"name": "r²SCAN", "program": "The DFT code and BoltzTraP2 26.3.1", "known_error": "In our tests on 28 metals, its plasma frequencies missed the measured ones by 13% in the median and were mostly too high, most of all in the magnets Fe and FeSn, at 1.7 and 2.6 times the measured."}, "notes": ["BoltzTraP2 interpolated the bands from 671 irreducible k-points. The sums over the Fermi surface are at 300 K, without spin–orbit coupling. The plasma frequency is Drude's, unscreened. All electrons are taken to have one mean free path λ, which isn't calculated. Correlations that make electrons heavier are left out.", "The remaining notes are on the crystal's structure and ground state.", "r²SCAN puts grey tin, the reference for Sn, about 0.1 eV per atom too far below white tin, the metal (against the real difference in Mehl et al., arXiv:2010.07168). So a metal's formation energy can be about 0.1 eV too high for each Sn atom, as our fit to measured intermetallics also finds, with a wide scatter. That changes its energy above the hull only where elemental Sn is a competing phase."], "structure": {"cell": {"a": 5.406, "c": 6.462}, "sites": [["Ca", "1a", 0, 0, 0], ["Sn", "1b", 0, 0, 0.5], ["Sn", "4h", "1/3", "2/3", 0.2655]], "relaxed_in": "r²SCAN", "starting_structure": "a calculated one from the Alexandria database"}, "values": {"plasma_frequency_eV": 6.89, "rms_fermi_velocity_1e5_m_per_s": 11.1, "resistivity_times_mean_free_path_1e-16_ohm_m2": 12.1, "lowest_plasma_frequency_eV": 5.3, "highest_plasma_frequency_eV": 7.56, "resistivity_times_mean_free_path_along_best_axis_1e-16_ohm_m2": 10.4, "resistivity_times_mean_free_path_along_worst_axis_1e-16_ohm_m2": 17.8}, "ground_state": {"method": "r²SCAN", "program": "dft", "energy_above_hull_meV_per_atom": 123, "magnetic_order": "none"}, "notes_on_the_results": {"notes": ["The plasma frequency is 7.56 eV in the ab plane and 5.30 along c, with a root mean square of 6.89. On their own k-mesh, these sums have 0.40 states per eV and atom at the Fermi level.", "The resistivity times λ is 10.4 × 10⁻¹⁶ Ω m² in the ab plane and 17.8 along c, with a harmonic mean of 12.1."]}, "run_times": {"this_property": ["r²SCAN single point with band energies, 2 runs (6 atoms, 384 k-points): 12 s (bands at 48 k-points) and 13 s (bands at 114 k-points) on 4 vCPUs (AMD EPYC).", "r²SCAN single point with band energies, 5 runs (6 atoms, 384 k-points): from 7 s (bands at 320 k-points) to 10 s (bands at 671 k-points) on 16 vCPUs (AMD EPYC), summing to 43 s.", "BoltzTraP2, band interpolation and Boltzmann transport, 4 runs (6 atoms): from 9 s (5 bands, 48 irreducible k-points) to 13 s (6 bands, 671 irreducible k-points) on 4 vCPUs (AMD EPYC), summing to 40 s.", "Together these used 16 vCPU-minutes."]}}